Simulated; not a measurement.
{"formula": "V2MoAl", "space_group": "P4/mmm", "property": "altermagnetism and spin splitting", "method": {"name": "r²SCAN", "program": "dft", "known_error": "Its classing of a given order agreed with a second analysis for all 137 antiferromagnets in our tests, so it is as sure as the calculated order and structure."}, "notes": ["The remaining notes are on the crystal's structure and ground state.", "r²SCAN can give a metal moments that are too large, or that the real one lacks, and can choose the wrong order."], "structure": {"cell": {"a": 4.23, "c": 3.214}, "sites": [["V", "2e", 0, 0.5, 0.5], ["Mo", "1a", 0, 0, 0], ["Al", "1c", 0.5, 0.5, 0]], "relaxed_in": "r²SCAN", "starting_structure": "a calculated one from the Alexandria database"}, "values": {"is_altermagnet": false, "largest_spin_moment_within_a_sphere_μB": 1.16, "best_other_order_less_best_altermagnet_meV_per_magnetic_atom": -32}, "ground_state": {"method": "r²SCAN", "program": "dft", "energy_above_hull_meV_per_atom": 54, "magnetic_order": "antiferromagnetic"}, "notes_on_the_results": {"notes": ["In the calculated order, spins are opposed in all of the V–V pairs at 2.99 Å and in all at 3.21 Å. The real crystal's pattern can be another.", "It isn't an altermagnet, since a translation takes one spin's atoms to the other's, which makes the two spins' bands the same at every k-point. Of the orders that were searched, the best altermagnet lies 32 meV per V higher. That compares the best order of each sort on the structure and k-points of the search's rougher runs, and so leaves out what each gains by relaxing.", "The remaining notes are on the crystal's structure and ground state.", "Another structure of this formula, one from OQMD in space group Ama2, lies 9 meV per atom below the crystal."]}}